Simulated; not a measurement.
{"formula": "GaSb", "space_group": "P6_3mc", "property": "point defect", "of": {"defect": "Fe on Ga's site"}, "method": {"name": "HSE06 supercell at one k-point, with the atoms held where r²SCAN+rVV10 left them after a search in PBEsol, and corrected for its size", "program": "VASP 6.6.1, with our DFT code for the band gap and the permittivities, and pydefect 0.10.1 for the correction", "known_error": "Twelve levels of V to Ni in five semiconductors, none an oxide or halide, lay 0.2 eV too near the valence band on average and up to 0.75."}, "notes": ["Where Fe has a partly filled d or f shell, its levels are less sure, since its structures and spins come from semilocal functionals, and a hybrid too can misplace such a shell.", "Only the nearest neighbours are listed, so longer bonds may be left out.", "The remaining notes are on the crystal's structure and ground state.", "The ground state's two gaps alone don't show whether spin–orbit coupling has inverted the bands.", "With spin–orbit coupling a gap in r²SCAN+rVV10 is usually too narrow, unless the bands are inverted, so it needn't be nearer the real one than the gap without."], "caution": "Some of these results are doubtful; see the notes after them.", "values": {"host_band_gap_eV": 0.74, "stable_charges": [0, -1], "further_charges_may_be_stable": true, "transition_levels": [{"charges": "0/-1", "above_valence_band_eV": null, "below_conduction_band_eV": null}]}, "structure": {"cell": {"a": 4.301, "c": 7.094}, "sites": [["Ga", "2b", "1/3", "2/3", 0], ["Sb", "2b", "1/3", "2/3", 0.3737]], "relaxed_in": "r²SCAN+rVV10", "starting_structure": "a calculated one from the Materials Project"}, "ground_state": {"method": "r²SCAN+rVV10", "program": "our DFT code", "energy_above_hull_meV_per_atom": 12, "magnetic_order": "none"}, "notes_on_the_results": {"notes": ["Charges from +1 to −3 were calculated, in a supercell of 48 atoms whose images lie 11.2 Å apart. There, at one mean-value k-point, away from Γ, VASP relaxed 25 defect structures with PBEsol, and then, with r²SCAN+rVV10, the best at each charge that the defect held. A relaxation stops, often at its first step in the second functional, once it is predicted to gain under 4 meV more in the first or 8 meV in the second, and that gain is counted. One that runs out of steps may have up to 50 meV left. The size correction (after Kumagai and Oba) uses a static permittivity of 14.8 to 15.3 by axis. Across a direct gap of only 0.45 eV that permittivity may be too large, and so the correction too small.", "VASP then ran HSE06 on three of the defect's structures and on the perfect cell, with the atoms held. Those are the states that were stable in r²SCAN or might become so, with any other spin that lay lowest in PBEsol but that neither of the two could hold, and the hybrid hasn't tested any other charge. The valence-band top is the perfect cell's highest level, moved by r²SCAN's step from its k-point to the true top, and the gap of 0.7 eV is HSE06's by our DFT code. These values leave out spin–orbit coupling, which narrows the ground state's gap by 0.23 eV.", "As the Fermi level rises through the gap, the defect's charge goes from 0 to −1. (0/−1) isn't settled: at a charge of 0, a further hole may well be held like the one before it, but this method can't show by how much. It isn't known whether the defect can turn positive.", "Counting from the valence-band top, the study from r²SCAN+rVV10's energies, in the same gap, has (0/−1) at 0.14 eV.", "At a charge of −1, with four unpaired electrons and 94% of the atoms' spin on one Fe, it has 4 Sb at 2.58 Å, where Ga had 4 Sb at 2.64 Å.", "These further numbers aren't settled. By HSE06's own states, at 0, −1 and −2, (0/−1) lies 0.07 eV inside the valence band.", "The remaining notes are on the crystal's structure and ground state.", "The crystal lies 12 meV per atom above another structure of this formula, one from the Materials Project in space group F-43m.", "In r²SCAN+rVV10, a gap as narrow as this crystal's is often half the real one, or less."]}, "run_times": {"this_property": ["Our DFT code, r²SCAN single point, 2 runs (4 atoms): 6 s (108 k-points) and 9 s (486 k-points) on 4 vCPUs.", "Our DFT code, r²SCAN single point with band energies, 2 runs (4 atoms, 245 k-points): 7 s (bands at 15 k-points) and 12 s (bands at 112 k-points) on 4 vCPUs (Intel Xeon).", "Our DFT code, HSE06 single point with band energies (4 atoms, 196 k-points, bands at 2 k-points): 27 s on 16 vCPUs (AMD EPYC).", "Our DFT code, r²SCAN single point with band energies (4 atoms, 196 k-points, bands at 4 k-points): 6 s on 4 vCPUs (AMD EPYC).", "Our DFT code, r²SCAN DFPT Γ-point phonons, permittivity and Born charges with their ground state (4 atoms, 486 k-points, 1,568-point k-mesh for the density and further k-points of its own for the field's response): 68 s on 16 vCPUs (AMD EPYC).", "pydefect, finite-size charge corrections, 29 runs: 2 to 3 s each on 4 vCPUs, summing to 68 s.", "Its runs, timed or not, include those on the perfect crystal, and the semilocal search for the defect's structures."]}}